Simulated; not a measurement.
{"material": "amorphous SiO₂/largely crystalline HfO₂ with an oxide layer of 75% Dy and 25% Sr", "family": "dipole layers between amorphous silica and largely crystalline hafnia", "design": {"dopant": "Dy", "codopant": "Sr", "share": 25}, "added_cations_1e14_per_cm2": {"Dy": 5.44, "Sr": 1.81}, "method": "Learned potentials made this structure. NEP89 quenched the two films, and PET-MAD relaxed them, and then, with every mass set to 25 u, melted the middle of the stack at 5000 K, held it at 3200 K for 4.5 ps, cooled it to 1400 K in 9 ps and then to 100 K, and relaxed it. r²SCAN in our DFT code at 500 eV (PAW, Γ point, dipole correction) then relaxed it for up to 12 steps, towards 0.12 eV/Å. Atoms tagged 0 stayed where the potentials put them, and those tagged 2 moved as one body. The undoped stacks' and crystalline oxides' values were calculated beforehand in our DFT code, with the same PAW files. A threshold shift is the vacuum step of a blank, which is the same stack with a layer of HfO₂, less this stack's. The learned potential is poor for open 4f shells, so it melted Y in place of Dy, and only the DFT relaxation tells the two apart. There Dy is trivalent, with its 4f electrons held in the core, so their levels are left out of the gap.", "check_against_measurements": "This method missed its check: for six elements, differences between mean shifts were 0.32 V off, where 0.25 was allowed and predicting no change gives 0.44. That supports a large change's direction, and not its size. The other quantities are unchecked. Measured with Dy alone, in other stacks: about −0.25 V from a 1 nm cap, of which an unknown share reached the interface (Van Elshocht et al., Journal of Vacuum Science and Technology B 27, 209, 2009). Measured with Sr alone, in other stacks: the most negative of five caps of unknown dose (Kirsch et al., Applied Physics Letters, 2008), whose shifts were 0.25 to 0.6 V in size (Sivasubramani et al., VLSI Symposium 2007).", "limits": "There is no silicon channel, gate metal or fixed charge, and the layer was put at the interface by hand. The potentials have no explicit long-range electrostatics. PET-MAD's energies favour large dipoles more than r²SCAN's do, so it probably exaggerates differences between layers. The slab's free faces can set its gap. The melt's height is fixed by an assumed volume for each oxide, which the added thickness mostly repeats.", "note": "This is one small glass. Its step scatters from glass to glass by 0.6 to 1.2 V, depending on the layer, so only the mean of many is a prediction. A state's shares are as our DFT code divides it among the atoms, and another division would give other shares.", "caution": "Some of these results are doubtful; see the notes after them.", "zero_of_the_shifts": "The blank only adds HfO₂ to HfO₂, which should shift nothing, yet its vacuum step lies 0.26 ± 0.05 V from that of the stack with no layer, for an unknown cause. So the zero of these shifts is unsure by about that much, and those from the blank were mostly more negative than the measured ones.", "threshold_shift_of_all_cells_V": {"mean": -0.654, "standard_error": 0.077, "cells": 128, "mean_from_the_stack_with_no_layer": -0.39}, "r2SCAN": {"vacuum_step_hafnia_less_silica_eV": -1.545, "slab_gap_eV": 3.901, "highest_filled_state_shares": {"Si": 0.01, "O": 0.95, "Hf": 0.03, "Dy": 0.02, "Sr": 0.0}, "lowest_empty_state_shares": {"Si": 0.0, "O": 0.43, "Hf": 0.54, "Dy": 0.04, "Sr": 0.0}, "threshold_shift_V": 0.694, "largest_force_left_eV_per_angstrom": 0.04, "dopants": {"Dy": {"effective_coordination_number": 5.11, "oxygen_bond_angstrom": 2.26, "share_of_its_oxygens_on_Si": 0.48, "share_of_its_oxygens_on_Hf": 0.55}, "Sr": {"effective_coordination_number": 5.07, "oxygen_bond_angstrom": 2.544, "share_of_its_oxygens_on_Si": 0.62, "share_of_its_oxygens_on_Hf": 0.46}}, "Si_O_Si_bridges": 40, "oxygens_on_one_Si": 16, "O_O_bonds": 0}, "structure_from_the_learned_potentials": {"cell_angstrom": [10.5, 10.5, 29.0], "elements": "Si O Si O O O O O O Si O O O O Si Si O Si O Si O O O O Si O Si Si O O Si O O Si Si Si O O O Si O Si O O O Si Si Si Si O O O O O O O O O O O Si Si O O Si O O Si O O O O O O O Hf Hf O O Hf O O O Hf O O Hf O Hf O O Hf O Hf O O Hf Hf O O Hf O O Hf O O O O Hf Hf Hf O O O O O Hf O Hf O O O O O O O O Hf Hf O O O Hf Hf Hf O O O O O O Hf Hf O O Dy Dy O O O Dy Sr O O Dy O Dy Sr O O O O Dy", "tags": "0001010000110101000111100111100111110110010100100001100100011101111000111121211111212121212121111122121121212222111221222221121112212212122212221111111111111111111", "positions_angstrom": [[9.522, 5.212, 6.336], [1.116, 10.161, 7.547], [8.882, 2.516, 6.33], [4.702, 1.221, 20.272], [2.77, 6.05, 5.504], [9.783, 8.253, 12.583], [8.828, 3.955, 5.553], [6.67, 3.954, 8.902], [2.35, 8.626, 5.622], [1.227, 9.735, 5.957], [6.157, 1.93, 15.277], [7.555, 7.095, 12.156], [7.623, 1.512, 6.062], [4.261, 8.338, 9.934], [9.323, 7.994, 6.276], [3.385, 4.432, 9.08], [2.025, 3.406, 5.242], [4.542, 7.228, 8.787], [2.175, 1.933, 7.292], [7.408, 1.614, 11.732], [10.101, 9.784, 9.565], [0.924, 1.833, 9.556], [2.913, 9.538, 11.668], [5.944, 7.46, 7.968], [6.15, 8.318, 6.588], [7.144, 0.589, 12.92], [10.039, 3.341, 16.962], [0.026, 8.235, 9.24], [2.841, 0.1, 9.259], [8.635, 5.38, 7.704], [1.447, 2.0, 5.835], [9.684, 7.261, 10.246], [6.092, 2.085, 10.855], [8.678, 7.908, 11.361], [9.209, 4.038, 11.695], [1.488, 2.837, 10.727], [1.71, 0.561, 5.114], [4.262, 3.115, 9.355], [8.418, 1.117, 10.522], [3.375, 7.465, 6.072], [9.518, 6.581, 5.494], [0.631, 8.342, 13.606], [7.717, 8.217, 6.168], [4.277, 5.762, 9.448], [3.365, 7.484, 7.698], [2.111, 4.739, 6.218], [5.977, 7.003, 15.831], [8.258, 4.146, 8.679], [6.875, 0.624, 7.229], [3.033, 4.495, 7.513], [9.944, 7.774, 7.782], [2.459, 2.227, 11.819], [8.111, 2.994, 12.273], [5.924, 9.937, 6.681], [8.842, 2.826, 7.927], [7.874, 9.101, 10.548], [4.935, 7.755, 5.617], [0.576, 4.932, 6.716], [10.242, 9.147, 5.588], [1.605, 8.223, 9.63], [8.566, 10.276, 9.647], [5.788, 2.648, 9.364], [5.98, 1.523, 8.221], [2.034, 7.501, 13.547], [2.845, 9.213, 10.116], [8.898, 4.411, 10.153], [1.792, 9.327, 16.574], [1.67, 0.915, 8.444], [10.326, 1.927, 5.958], [8.086, 10.448, 8.074], [2.07, 4.209, 10.014], [4.444, 7.022, 15.287], [10.435, 7.621, 14.928], [5.954, 6.924, 17.511], [1.348, 4.654, 23.881], [1.761, 10.167, 18.309], [8.353, 6.099, 22.351], [9.676, 3.471, 15.388], [8.187, 8.685, 18.481], [10.032, 1.899, 19.6], [8.546, 0.656, 20.234], [8.649, 3.516, 20.042], [6.596, 2.264, 21.875], [7.966, 0.107, 17.713], [1.341, 2.211, 23.819], [0.869, 3.45, 19.898], [3.097, 3.507, 23.458], [1.272, 6.119, 20.252], [6.598, 3.514, 23.462], [8.346, 0.054, 15.824], [4.851, 9.905, 23.878], [2.966, 2.538, 19.756], [10.095, 7.506, 21.86], [10.092, 5.011, 19.7], [5.982, 9.208, 19.678], [0.917, 2.505, 17.195], [6.407, 0.075, 14.826], [2.774, 3.252, 16.393], [6.601, 10.233, 22.065], [8.354, 9.911, 23.876], [4.982, 0.044, 18.627], [3.101, 4.978, 22.066], [1.129, 8.576, 19.43], [2.829, 7.427, 19.68], [10.098, 10.233, 22.054], [2.864, 3.964, 18.323], [3.096, 2.256, 21.87], [8.486, 6.465, 20.145], [4.851, 0.848, 22.356], [10.101, 8.76, 23.444], [1.349, 0.845, 22.343], [10.09, 2.26, 21.864], [8.934, 2.328, 17.662], [4.601, 10.134, 14.053], [6.574, 1.551, 18.439], [8.349, 2.218, 23.827], [4.851, 6.096, 22.354], [4.708, 3.74, 19.958], [3.102, 8.759, 23.448], [6.611, 7.512, 21.869], [3.104, 7.505, 21.865], [3.103, 10.229, 22.057], [4.845, 4.657, 23.886], [1.398, 0.972, 20.158], [4.833, 6.493, 20.029], [1.35, 7.463, 23.814], [3.468, 9.22, 18.947], [6.698, 7.46, 19.37], [6.623, 2.962, 19.817], [8.361, 7.468, 23.826], [6.6, 4.984, 22.072], [10.183, 0.113, 18.306], [8.349, 0.852, 22.349], [1.35, 6.091, 22.347], [4.596, 5.081, 18.343], [4.844, 2.214, 23.832], [3.215, 1.267, 18.062], [4.856, 7.464, 23.824], [8.35, 4.662, 23.883], [10.1, 4.978, 22.062], [6.791, 8.177, 15.001], [6.606, 8.761, 23.454], [10.096, 3.508, 23.454], [1.352, 9.905, 23.869], [9.507, 5.094, 12.894], [2.826, 0.588, 13.21], [2.295, 7.172, 15.848], [3.099, 6.557, 17.935], [2.064, 2.207, 14.741], [6.913, 5.682, 15.38], [8.471, 6.814, 14.129], [4.498, 7.996, 12.902], [0.199, 3.3, 11.67], [6.053, 10.096, 16.966], [6.832, 3.605, 16.285], [0.98, 9.925, 13.693], [9.649, 8.926, 20.042], [0.145, 0.503, 15.591], [1.949, 4.839, 15.525], [4.654, 4.058, 16.524], [6.582, 4.41, 18.398], [10.0, 4.778, 17.731], [0.772, 3.933, 13.945]]}, "structure_after_r2SCAN": {"cell_angstrom": [10.5, 10.5, 29.0], "elements": "Si O Si O O O O O O Si O O O O Si Si O Si O Si O O O O Si O Si Si O O Si O O Si Si Si O O O Si O Si O O O Si Si Si Si O O O O O O O O O O O Si Si O O Si O O Si O O O O O O O Hf Hf O O Hf O O O Hf O O Hf O Hf O O Hf O Hf O O Hf Hf O O Hf O O Hf O O O O Hf Hf Hf O O O O O Hf O Hf O O O O O O O O Hf Hf O O O Hf Hf Hf O O O O O O Hf Hf O O Dy Dy O O O Dy Sr O O Dy O Dy Sr O O O O Dy", "tags": "0001010000110101000111100111100111110110010100100001100100011101111000111121211111212121212121111122121121212222111221222221121112212212122212221111111111111111111", "positions_angstrom": [[9.522, 5.212, 6.336], [1.116, 10.161, 7.547], [8.882, 2.516, 6.33], [4.368, 1.517, 19.991], [2.77, 6.05, 5.504], [9.526, 8.333, 12.51], [8.828, 3.955, 5.553], [6.67, 3.954, 8.902], [2.35, 8.626, 5.622], [1.227, 9.735, 5.957], [5.881, 2.106, 14.978], [7.372, 7.084, 12.039], [7.623, 1.512, 6.062], [4.222, 8.336, 9.934], [9.323, 7.994, 6.276], [3.38, 4.442, 9.074], [2.025, 3.406, 5.242], [4.542, 7.228, 8.787], [2.175, 1.933, 7.292], [7.397, 1.636, 11.679], [10.075, 9.77, 9.597], [0.897, 1.841, 9.529], [2.82, 9.571, 11.63], [5.944, 7.46, 7.968], [6.15, 8.318, 6.588], [7.113, 0.579, 12.827], [9.776, 3.609, 16.698], [-0.016, 8.22, 9.255], [2.844, 0.091, 9.23], [8.635, 5.38, 7.704], [1.447, 2.0, 5.835], [9.595, 7.257, 10.228], [6.083, 2.117, 10.833], [8.507, 7.901, 11.267], [9.187, 4.059, 11.655], [1.467, 2.864, 10.682], [1.71, 0.561, 5.114], [4.247, 3.122, 9.337], [8.416, 1.124, 10.494], [3.375, 7.465, 6.072], [9.518, 6.581, 5.494], [0.399, 8.425, 13.468], [7.717, 8.217, 6.168], [4.28, 5.764, 9.447], [3.365, 7.484, 7.698], [2.111, 4.739, 6.218], [5.735, 7.132, 15.634], [8.258, 4.146, 8.679], [6.875, 0.624, 7.229], [3.033, 4.495, 7.513], [9.944, 7.774, 7.782], [2.489, 2.232, 11.7], [8.13, 2.987, 12.247], [5.924, 9.937, 6.681], [8.842, 2.826, 7.927], [7.754, 9.102, 10.436], [4.935, 7.755, 5.617], [0.576, 4.932, 6.716], [10.242, 9.147, 5.588], [1.567, 8.2, 9.623], [8.544, 10.278, 9.632], [5.774, 2.662, 9.345], [5.98, 1.523, 8.221], [1.774, 7.546, 13.355], [2.796, 9.21, 10.092], [8.904, 4.421, 10.123], [1.506, 9.651, 16.264], [1.67, 0.915, 8.444], [10.326, 1.927, 5.958], [8.086, 10.448, 8.074], [2.044, 4.245, 9.982], [4.212, 7.126, 15.07], [10.24, 7.697, 14.812], [5.647, 7.155, 17.301], [0.996, 4.979, 23.601], [1.394, 10.496, 17.969], [8.001, 6.424, 22.071], [9.594, 3.698, 15.102], [7.859, 8.944, 18.26], [9.708, 2.223, 19.31], [8.176, 0.99, 19.933], [8.334, 3.81, 19.744], [6.244, 2.588, 21.595], [7.639, 0.361, 17.526], [0.989, 2.535, 23.538], [0.526, 3.77, 19.664], [2.745, 3.831, 23.177], [0.919, 6.465, 19.974], [6.246, 3.838, 23.182], [8.076, 0.244, 15.666], [4.499, 10.229, 23.598], [2.624, 2.847, 19.509], [9.743, 7.831, 21.58], [9.759, 5.325, 19.427], [5.648, 9.521, 19.388], [0.586, 2.698, 17.072], [6.179, 0.232, 14.657], [2.536, 3.379, 16.275], [6.249, 10.558, 21.784], [8.002, 10.236, 23.596], [4.638, 0.342, 18.349], [2.749, 5.302, 21.786], [0.784, 8.882, 19.069], [2.487, 7.769, 19.408], [9.746, 10.557, 21.774], [2.521, 4.285, 18.125], [2.744, 2.581, 21.59], [8.152, 6.762, 19.887], [4.499, 1.172, 22.076], [9.749, 9.085, 23.164], [0.997, 1.169, 22.063], [9.738, 2.585, 21.584], [8.576, 2.657, 17.327], [4.416, 10.195, 13.898], [6.21, 1.9, 18.1], [7.997, 2.543, 23.547], [4.499, 6.42, 22.074], [4.379, 4.029, 19.737], [2.75, 9.083, 23.168], [6.259, 7.836, 21.589], [2.752, 7.829, 21.585], [2.751, 10.554, 21.777], [4.493, 4.981, 23.606], [1.062, 1.284, 19.879], [4.486, 6.803, 19.799], [0.998, 7.788, 23.533], [3.099, 9.573, 18.679], [6.368, 7.751, 19.136], [6.292, 3.246, 19.557], [8.009, 7.792, 23.546], [6.248, 5.308, 21.792], [9.816, 0.399, 18.06], [7.997, 1.176, 22.069], [0.998, 6.415, 22.067], [4.281, 5.361, 18.139], [4.492, 2.538, 23.551], [2.906, 1.614, 17.75], [4.504, 7.789, 23.544], [7.998, 4.986, 23.602], [9.748, 5.302, 21.782], [6.582, 8.275, 14.806], [6.254, 9.086, 23.174], [9.744, 3.832, 23.173], [1.0, 10.229, 23.588], [9.418, 5.216, 12.755], [2.635, 0.643, 13.147], [2.058, 7.362, 15.65], [2.813, 6.862, 17.712], [1.837, 2.431, 14.575], [6.66, 5.787, 15.254], [8.275, 6.866, 14.031], [4.438, 8.071, 12.744], [0.198, 3.35, 11.644], [5.748, 10.33, 16.738], [6.526, 3.705, 16.164], [0.736, 10.013, 13.514], [9.347, 9.216, 19.774], [-0.238, 0.855, 15.189], [1.797, 5.07, 15.451], [4.392, 4.174, 16.413], [6.274, 4.733, 18.226], [9.717, 5.049, 17.456], [0.742, 4.277, 13.79]]}, "notes_on_the_results": {"known_limit": "Where our DFT code holds a lanthanide's 4f shell in the core, it uses pslibrary's PAW files with an added f projector. That projector was set by agreement with VASP, so a repeat in VASP isn't wholly independent. "}, "run_times": ["melt and quench of 2 cells with the learned potential PET-MAD, 64 runs (163 atoms): 3,008 to 5,317 s each on 4 vCPUs (AMD EPYC, Intel Xeon).", "r²SCAN relaxation in our DFT code, 128 runs (163 atoms): 132 to 800 s each on 16 vCPUs (AMD EPYC, Intel Xeon).", "HSE06 single point in our DFT code, 4 runs (163 atoms): 485 to 1,202 s each on 16 vCPUs (AMD EPYC, Intel Xeon)."]}